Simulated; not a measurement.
{"formula": "HfGeTe", "space_group": "P4/nmm", "property": "Raman spectrum", "method": {"name": "harmonic modes at Γ, from force constants by displacements in r²SCAN+rVV10", "program": "The DFT code, with our own scripts for the modes and their symmetries", "known_error": "In our tests on 8 metals, half of 23 measured Raman lines were met within 2.1%, but three were 13 to 15% off."}, "notes": ["Only a few kinds of bond are examined in naming a mode's motion, so it may also stretch others.", "The lines' areas aren't calculated.", "The k-points can move a metal's low modes far: in our tests a denser mesh raised one by half in one metal, and made a large imaginary one real in another.", "The values leave out spin–orbit coupling.", "The remaining notes are on the crystal's structure and ground state.", "A real form can lie above another if it is made at high pressure or temperature. DFT can also misrank two forms, as r²SCAN puts rutile above anatase, and hcp Co above bcc."], "caution": "Some of these results are doubtful; see the notes after them.", "structure": {"origin_choice": 2, "cell": {"a": 3.866, "c": 8.486}, "sites": [["Hf", "2c", 0.25, 0.25, 0.246], ["Ge", "2a", 0.75, 0.25, 0], ["Te", "2c", 0.25, 0.25, 0.6218]], "relaxed_in": "r²SCAN+rVV10", "starting_structure": "a measured one from the Crystallography Open Database"}, "values": {"lines_allowed_by_symmetry": 6, "strongest_line_cm-1": null, "strongest_line_percent_of_area": null, "strongest_line_efficiency_1e-9_per_cm_per_sr": null, "total_efficiency_1e-9_per_cm_per_sr": null, "lines": [{"frequency_cm-1": 74, "symmetry": "Eg", "kinetic_energy_and_motion": "Hf 70%, Te 18%"}, {"frequency_cm-1": 130, "symmetry": "A1g", "kinetic_energy_and_motion": "Te 56%, Hf 44%"}, {"frequency_cm-1": 146, "symmetry": "Eg", "kinetic_energy_and_motion": "Ge 63%, Te 37%; stretches Ge–Ge"}, {"frequency_cm-1": 165, "symmetry": "A1g", "kinetic_energy_and_motion": "Hf 56%, Te 44%"}, {"frequency_cm-1": 177, "symmetry": "Eg", "kinetic_energy_and_motion": "Te 46%, Hf 30%, Ge 24%"}, {"frequency_cm-1": 185, "symmetry": "B1g", "kinetic_energy_and_motion": "Ge 100%; stretches Hf–Ge"}], "optical_modes_by_where_symmetry_allows_them": {"Raman": "2A1g + B1g + 3Eg", "infrared": "2A2u + 2Eu"}}, "ground_state": {"method": "r²SCAN+rVV10", "program": "dft", "energy_above_hull_meV_per_atom": 14, "magnetic_order": "none"}, "notes_on_the_results": {"notes": ["In r²SCAN+rVV10 the crystal has no gap, so any laser would be in resonance.", "A separate calculation of its harmonic spectrum, by frozen waves, found no imaginary mode at its own wavevectors.", "The remaining notes are on the crystal's structure and ground state.", "Started from a learned potential's guess instead, DFT relaxes the crystal into another form, with space group P4/nmm and 22.87 Å³ per atom, which is 15 meV per atom lower.", "The crystal lies 14 meV per atom above another structure of this formula, one from the Materials Project in space group P4/nmm too but with its atoms arranged differently."]}, "run_times": {"this_property": ["r²SCAN+rVV10 finite-difference Γ-point phonons with their ground state (6 atoms, 648 k-points): 2.1 min on 16 vCPUs (AMD EPYC)."]}}